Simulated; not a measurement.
{"formula": "C9H7NO2", "space_group": "P2_1", "property": "refractive index and optical absorption", "method": {"name": "r²SCAN+rVV10 by independent particles, moved to HSE06's gap, without excitons, local fields, phonons or spin–orbit coupling", "program": "dft", "known_error": "In our tests on three crystals of molecules or rare-gas atoms the refractive index was 6 to 9% too high, partly because their relaxed cells are denser than the measured ones."}, "notes": ["Local fields, which are strong in a molecule or a molecular ion, would lower the index most along its bonds, and can halve the birefringence, though they hardly changed a carbonate's.", "The onsets rest on HSE06's gap, which is too narrow in such crystals, and leave out excitons, which lower a real edge and so take back much of that error, or reverse it. In our two tests, that gap lay 0.3 and 0.4 eV above the measured edge of absorption.", "Coordinates of k are in the reciprocal axes of the conventional cell.", "The remaining notes are on the crystal's structure and ground state.", "In a crystal of molecules, the gap in r²SCAN+rVV10 was typically 35 to 45% narrower than by G₀W₀ in our tests."], "caution": "The crystal's structure or ground state is in some doubt; see the notes after the results.", "values": {"refractive_index_at_long_wavelengths": 1.82, "electronic_permittivity": 3.33, "refractive_index_at_589_nm": 1.89, "refractive_index_at_589_nm_by_polarisation": {"at 23° from a": 1.58, "along b": 1.98, "at 17° from c": 2.06}, "birefringence_at_long_wavelengths": 0.423, "birefringence_at_589_nm": 0.48, "abbe_number": 17, "onset_of_direct_absorption_at_1_per_μm_eV": 3.67, "onset_above_band_gap_eV": 0.0, "onset_of_direct_absorption_at_10_per_μm_eV": 4.31, "direct_absorption_at_589_nm_per_μm": 0, "efficiency_of_an_ideal_solar_cell_0.5_μm_thick_by_direct_absorption_percent": 0.6}, "structure": {"cell": {"a": 3.738, "b": 7.856, "c": 12.067, "beta": 96}, "sites": [["C", "2a", -0.0073, 0, 0.2151], ["C", "2a", -0.0139, 0.101, 0.3103], ["C", "2a", 0.1402, 0.5368, 0.5934], ["C", "2a", 0.1308, 0.3348, 0.7789], ["C", "2a", 0.1673, 0.1985, 0.8641], ["C", "2a", 0.2669, 0.37, 0.5884], ["C", "2a", 0.26, 0.2713, 0.6827], ["C", "2a", 0.3918, 0.0955, 0.7062], ["C", "2a", 0.445, 0.9102, 0.8774], ["H", "2a", 0.0874, 0.0487, 0.1392], ["H", "2a", 0.0812, 0.2316, 0.3102], ["H", "2a", 0.1447, 0.6172, 0.5207], ["H", "2a", 0.2239, 0.8512, 0.9152], ["H", "2a", 0.3715, 0.3232, 0.5138], ["H", "2a", 0.3454, 0.4443, 0.0567], ["H", "2a", 0.4485, 0.3216, 0.1801], ["O", "2a", 0.0812, 0.1979, 0.9586], ["O", "2a", 0.462, 0.4982, 0.3531], ["N", "2a", 0.3254, 0.0609, 0.8155]], "relaxed_in": "r²SCAN+rVV10", "starting_structure": "a measured one from the Crystallography Open Database"}, "ground_state": {"method": "r²SCAN+rVV10", "program": "dft", "energy_above_hull_meV_per_atom": 189, "magnetic_order": "none"}, "notes_on_the_results": {"notes": ["Every transition is moved up by 0.79 eV, which makes the least direct gap 3.67 eV, as in HSE06. That is also its band gap.", "The transition across r²SCAN+rVV10's least direct gap, at a point near k = (0, 0.34, 0.41), is weak: its Kane energy 2|p|²/m is 0.07 eV, as a mean over polarisations. Several states lie at each end, and the Kane energy is summed over those at one end. The first transition at that point whose mean Kane energy is 1 eV or more lies 0.68 eV higher.", "Some polarisation reaches 1 per μm at 3.67 eV, and at 4.11 eV all of them do, a spread of 0.44 eV. The first polarisation lies at 42° from c and the last at 39° from a, 81° apart.", "Up to 11 eV, the mean ε₂, smoothed by 0.1 eV, has 5 peaks, of which the lowest in energy and the most prominent are 0.35 at 3.8 eV, 5.3 at 4.8 eV, 6.2 at 5.5 eV and 1.7 at 8.6 eV.", "The remaining notes are on the crystal's structure and ground state.", "Its volume ends 11% smaller and its cell's a ends 7% shorter than in the measured structure from which it began. The calculation leaves out thermal and zero-point expansion."]}, "run_times": {"this_property": ["HSE06 single point with band energies (38 atoms, 24 k-points, bands at 5 k-points): 35 s on 16 vCPUs (Intel Xeon).", "r²SCAN+rVV10 single point with independent-particle optics (38 atoms, 48 k-points, 24-point k-mesh for the optics, 149 bands, k·p interpolation between the k-points): 54 s on 16 vCPUs (Intel Xeon).", "r²SCAN+rVV10 single point with independent-particle optics (38 atoms, 48 k-points, 1 k-point for the optics, 53 empty bands): 37 s on 16 vCPUs (Intel Xeon).", "Together these used 34 vCPU-minutes."]}}